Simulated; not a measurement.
{"formula": "HgCd3Se4", "space_group": "P-43m", "property": "point defect", "of": {"defect": "interstitial Se"}, "method": {"name": "HSE06 supercell at one k-point, with the atoms held where r²SCAN+rVV10 left them after a search in PBEsol, and corrected for its size", "program": "VASP 6.6.1, with our DFT code for the band gap and the permittivities, and pydefect 0.10.1 for the correction"}, "notes": ["Charges from +4 to −2 were calculated, in a supercell of 48 atoms whose images lie 10.6 Å apart. There, at one mean-value k-point, away from Γ, VASP relaxed 23 defect structures with PBEsol, and then, with r²SCAN+rVV10, the best at each charge that the defect held. A relaxation stops, often at its first step in the second functional, once it is predicted to gain under 4 meV more in the first or 8 meV in the second, and that gain is counted. One that runs out of steps may have up to 50 meV left. The size correction (after Kumagai and Oba) uses a static permittivity of 13.1.", "Each charge's spin was chosen at a k-point that splits degenerate levels, and in PBEsol unless another came close there, so a higher one may be the true one. Only its likeliest places were calculated, so a lower one may have been missed. Only the nearest neighbours are listed, so longer bonds may be left out.", "The remaining notes are on the crystal's structure and ground state.", "Without spin–orbit coupling, a narrow gap in r²SCAN+rVV10 of a compound of Sb, Te, Hg or Tl can be too wide as well as too narrow.", "With spin–orbit coupling a gap in r²SCAN+rVV10 is usually too narrow, so it needn't be nearer the real one than the gap without."], "caution": "Some of these results are doubtful; see the notes after them.", "values": {"host_band_gap_eV": 1.07, "stable_charges": [2, 1, 0], "transition_levels": [{"charges": "+2/+1", "above_valence_band_eV": 0.32, "below_conduction_band_eV": 0.75}, {"charges": "+1/0", "above_valence_band_eV": 0.36, "below_conduction_band_eV": 0.71}]}, "structure": {"cell": {"a": 6.112}, "sites": [["Hg", "1a", 0, 0, 0], ["Cd", "3c", 0, 0.5, 0.5], ["Se", "4e", 0.2516, 0.2516, 0.2516]], "relaxed_in": "r²SCAN+rVV10", "starting_structure": "a calculated one from the Alexandria database"}, "ground_state": {"method": "r²SCAN+rVV10", "program": "our DFT code", "energy_above_hull_meV_per_atom": 9, "magnetic_order": "none"}, "notes_on_the_results": {"notes": ["VASP then ran HSE06 on four of the defect's structures and on the perfect cell, with the atoms held. Those are the states that were stable in r²SCAN or might become so, and the hybrid hasn't tested any other charge. The valence-band top is the perfect cell's highest level, moved by r²SCAN's step from its k-point to the true top, and the gap of 1.1 eV is HSE06's by our DFT code. These values leave out spin–orbit coupling, which narrows the ground state's gap by 0.11 eV.", "As the Fermi level rises through the gap, the defect's charge goes from +2 to +1, then 0. (+2/+1) lies 0.32 eV above the valence-band top and 0.75 eV below the conduction-band bottom. (+1/0) lies 0.36 eV above the valence-band top and 0.71 eV below the conduction-band bottom. No negative state was found to be stable in the gap.", "Counting from the valence-band top, the study from r²SCAN+rVV10's energies, in the same gap, has (+2/+1) at 0.24 eV; (+1/0) at 0.31 eV.", "At a charge of 0, it has 1 Se at 2.42 Å and 2 Cd at 2.60 to 2.75 Å, and one Se atom has moved 1.3 Å away from it. At a charge of +1, with one unpaired electron and 80% of the atoms' spin on two Se, it has 1 Se at 2.33 Å and 1 Cd at 2.67 Å, and one Se atom has moved 1.3 Å away from it. At a charge of +2, it has 3 Se at 2.57 to 2.60 Å and 3 Cd at 2.88 to 2.91 Å.", "The charge +1 is stable by only 0.02 eV, which is within this method's error, so it may not be stable at all."], "on_the_method": {"known_error": "This sort of defect wasn't checked systematically, but donors' levels deeper than 0.1 eV were 0.3 eV from measured ones on average, and anion vacancies' 0.5 eV."}}, "run_times": {"this_property": ["Our DFT code, r²SCAN single point, 2 runs (8 atoms): 7 s (54 k-points) and 10 s (256 k-points) on 4 vCPUs (AMD EPYC).", "Our DFT code, r²SCAN single point with band energies, 2 runs (8 atoms, 5×5×5 k-mesh): 6 s (bands at 2 k-points) and 14 s (bands at 36 k-points) on 4 vCPUs (AMD EPYC).", "Our DFT code, HSE06 single point (8 atoms, 5×5×5 k-mesh): 26 s on 16 vCPUs (AMD EPYC).", "Our DFT code, r²SCAN single point with band energies (8 atoms, 5×5×5 k-mesh, bands at 4 k-points): 6 s on 4 vCPUs (Intel Xeon 6975P-C).", "Our DFT code, r²SCAN DFPT Γ-point phonons, permittivity and Born charges with their ground state (8 atoms, 256 k-points, further k-points of its own for the field's response): 2.3 min on 4 vCPUs (AMD EPYC 9R45).", "pydefect, finite-size charge corrections, 27 runs: 2 to 8 s each on 4 vCPUs, summing to 96 s.", "Its runs, timed or not, include those on the perfect crystal, and the semilocal search for the defect's structures."]}}